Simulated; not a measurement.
{"formula": "Ni3P2", "space_group": "C2/m", "property": "plasma frequency and Fermi velocity", "method": {"name": "r²SCAN", "program": "The DFT code and BoltzTraP2 26.3.1", "known_error": "In our tests on 28 metals, its plasma frequencies missed the measured ones by 13% in the median and were mostly too high, most of all in the magnets Fe and FeSn, at 1.7 and 2.6 times the measured."}, "notes": ["BoltzTraP2 interpolated the bands from 946 irreducible k-points. The sums over the Fermi surface are at 300 K, without spin–orbit coupling. The plasma frequency is Drude's, unscreened. All electrons are taken to have one mean free path λ, which isn't calculated. Correlations that make electrons heavier are left out."], "structure": {"cell": {"a": 7.399, "b": 3.484, "c": 4.537, "beta": 91.31}, "sites": [["Ni", "2a", 0, 0, 0], ["Ni", "4i", 0.2909, 0, 0.732], ["P", "4i", 0.4012, 0, 0.2724]], "relaxed_in": "r²SCAN", "starting_structure": "a calculated one from the Alexandria database"}, "values": {"plasma_frequency_eV": 4.56, "rms_fermi_velocity_1e5_m_per_s": 4.61, "resistivity_times_mean_free_path_1e-16_ohm_m2": 11.7, "lowest_plasma_frequency_eV": 3.81, "highest_plasma_frequency_eV": 4.99, "resistivity_times_mean_free_path_along_best_axis_1e-16_ohm_m2": 10.1, "resistivity_times_mean_free_path_along_worst_axis_1e-16_ohm_m2": 17.3}, "ground_state": {"method": "r²SCAN", "program": "dft", "energy_above_hull_meV_per_atom": 73, "magnetic_order": "none"}, "notes_on_the_results": {"notes": ["The plasma frequency is 4.99 eV along b, 4.80 at 13° from the normal to the bc plane and 3.81 at 13° from c, with a root mean square of 4.56. On their own k-mesh, these sums have 0.44 states per eV and atom at the Fermi level.", "The resistivity times λ is 17.3 × 10⁻¹⁶ Ω m² at 15° from c and 10.1 across that direction, with a harmonic mean of 11.7."]}, "run_times": {"this_property": ["r²SCAN single point with band energies, 2 runs (5 atoms, 756 k-points): 13 s (bands at 348 k-points) and 16 s (bands at 320 k-points) on 4 vCPUs (AMD EPYC).", "r²SCAN single point with band energies (5 atoms, 756 k-points, bands at 946 k-points): 9 s on 16 vCPUs (AMD EPYC).", "BoltzTraP2, band interpolation and Boltzmann transport, 2 runs (5 atoms): 5 s (3 bands, 348 irreducible k-points) and 7 s (4 bands, 946 irreducible k-points) on 4 vCPUs (AMD EPYC).", "Together these used 5.1 vCPU-minutes."]}}